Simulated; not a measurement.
{"step": "CCHC(O)CHCCHC* → CCHCCHCO* + CHC*", "face": "Ru(0001)", "about": "Part of a network of reactions for the thermal atomic layer deposition of Ru on itself. The slab was cut from the crystal at rev-vdW-DF2's lattice (a = 2.711, c = 4.276 Å), and is 6.4 Å thick, with its lowest 50% of atoms held. In rev-vdW-DF2's tests of this slab with Cl, CO and an adatom, a finer k-mesh than the energies' moved an energy of adsorption by up to 0.01 eV (0.5%), a wider cell (where the site was the same) by 0.01 eV (0.6%), and more held layers by 0.07 eV (3.3%), where the percentages are of those energies' mean size.", "method": "Plane-wave PAW DFT in our DFT code. rev-vdW-DF2 made the structures and vibrations, from starts that learned potentials proposed, and r²SCAN+rVV10, optB88-vdW and RPBE are single points on those structures. optB88-vdW is close kin to rev-vdW-DF2, so their agreement shows little, and RPBE has no dispersion, so it binds large fragments too weakly. A star marks what is adsorbed. Each fragment is alone in its cell on a clean face, where a film that grows is crowded and rough. Energies are electronic, with no zero-point energy unless they say so. The slab is Ru64, with its lowest 32 atoms held, in a cell of 1.02 nm² by 22.5 Å, with a dipole correction. Its k-mesh is 2×2 shifted for structures and 3×3 shifted for energies, which are extrapolated from a Gaussian smearing of 0.2 eV. Each energy had a search for lower electronic states. rev-vdW-DF2's also tested for a magnet, and the other methods have spin only where it found one. Wavenumbers are with the slab held still, so by the reduced mass the stretch of a bond to one of its atoms is too low, by up to about half where that atom is much the lighter. Reactants and products are each at their lowest found, and apart, from runs that aren't among those timed here. Atoms count as bonded within 1.22 times the sum of their covalent radii plus 0.1 Å, and hollows of different stacking aren't told apart.", "search": "The learned potential PET-MAD began 18 scans and 40 guesses with the bonds half made, and refined the lowest, which it also tried at 24 other places. Another learned potential climbed from 32 copies of the lowest tops. DFT tried 1 of the lowest paths, and a lower one may exist. Moves between sites and conformers are taken to be faster than the step. One calculator jumped between all these structures, which is the likely cause of any warning on its trajectory's energy.", "known_errors": ["Against 15 barriers of small molecules on Ru, Rh, Ir and NiAl, derived from measurements (three are those of functionals that match molecular beams, one of them RPBE), the mean absolute error was 0.41 eV (46% of the mean size) in rev-vdW-DF2, 0.50 (55%) in r²SCAN+rVV10, 0.35 (39%) in optB88-vdW and 0.16 (18%) in RPBE. On average rev-vdW-DF2 put the 7 from the gas 0.56 eV (77%) too low, the 5 splittings on the surface 0.29 eV (31%) too low and the 3 recombinations 0.28 eV (22%) too high. In rev-vdW-DF2, 29 differences between them of over 0.2 eV (0.87 on average) were 58% off, and 86% had the right sign. So rev-vdW-DF2 missed our pass mark (0.2 eV and 25%, with differences under 50% off and 85% right in sign). RPBE met it. Trends between faces are barely tested. No measured case had a halogen, a precursor or a large ligand, or was on Mo or a silicide.", "A random 162 steps were searched again on PET-MAD alone, about three times as hard and from another seed. In rev-vdW-DF2 its top was over 0.1 eV lower (about 14% of a typical barrier) in 24, and that much higher in 11. Only 10 of the lower ones were converged saddles that lead to the products, and those were at most 0.5 eV lower.", "As a test of the program alone, VASP made r²SCAN+rVV10 single points on the same structures for 1099 steps of smaller fragments without spin. Its barriers differed from our DFT code's by a mean 0.004 eV (0.6% of their mean size), and by at most 0.03."], "outcome": "The top is a saddle that was converged on DFT's forces, with a negative curvature along its mode. DFT relaxations from its two sides gave the structures before and after it. Those could stop at 0.05 eV/Å, so either may be a shelf and no true minimum.", "top_above_the_reactants_eV": {"rev-vdW-DF2": 1.15, "r²SCAN+rVV10": 1.19, "optB88-vdW": 1.19, "RPBE": 1.17, "range": "0.04 eV, 3% of their mean size (0.04 eV without RPBE)"}, "reaction_energy_eV": {"rev-vdW-DF2": 0.13, "r²SCAN+rVV10": 0.1, "optB88-vdW": 0.18, "RPBE": 0.1, "range": "0.08 eV, 63% of their mean size (0.08 eV without RPBE)", "signs": "agree"}, "rates": {"about": "By transition-state theory, at kT/h over the highest in free energy of the top and the two sides, with no tunnelling, diffusion or count of equivalent paths. Where two fragments meet, a constant is per site, and is to be multiplied by both coverages. The adsorbate's atoms vibrate harmonically on a rigid slab, with imaginary modes and those under 50 cm⁻¹ raised to that, which understates the entropy of what is loosely bound.", "°C": [200, 300, 400], "forward": {"rev-vdW-DF2_zero_point_change_to_the_top_eV": -0.1, "rev-vdW-DF2_prefactor_over_the_top_at_300_°C_per_s": "1.6e+13", "log10_rate_constant_per_s": {"rev-vdW-DF2": [1.9, 4.0, 5.4], "r²SCAN+rVV10": [1.4, 3.6, 5.1], "optB88-vdW": [1.5, 3.6, 5.1], "RPBE": [1.6, 3.7, 5.2], "range": [0.5, 0.4, 0.3], "range_without_RPBE": [0.5, 0.4, 0.3]}}, "backward": {"rev-vdW-DF2_zero_point_change_to_the_top_eV": 0.0, "rev-vdW-DF2_prefactor_over_the_top_at_300_°C_per_s": "4.5e+12", "log10_rate_constant_per_s": {"rev-vdW-DF2": [1.8, 3.7, 5.0], "r²SCAN+rVV10": [1.0, 3.0, 4.5], "optB88-vdW": [1.9, 3.8, 5.1], "RPBE": [1.1, 3.1, 4.6], "range": [0.9, 0.8, 0.6], "range_without_RPBE": [0.9, 0.8, 0.6]}}}, "in_rev-vdW-DF2": {"apart": {"CCHC(O)CHCCHC*": "C to 3 Ru (×3); C to 1 Ru (×4); O to 1 Ru", "CHC*": "C to 3 Ru (×2)", "CCHCCHCO*": "C to 3 Ru (×2); C to 1 Ru (×2); C to 2 Ru; O to 1 Ru"}, "along_the_path": {"before": {"eV_against_the_top_on_the_structures_mesh": -1.14, "parting_C7–C9_Å": 1.48, "bonded": "C to 3 Ru (×3); C to 1 Ru (×4); O to 1 Ru"}, "top": {"eV_against_the_top_on_the_structures_mesh": 0.0, "parting_C7–C9_Å": 2.1, "bonded": "C to 3 Ru (×3); C to 1 Ru (×3); C to 2 Ru; O to 1 Ru"}, "after": {"eV_against_the_top_on_the_structures_mesh": -0.63, "parting_C7–C9_Å": 3.1, "bonded": "C to 3 Ru (×5); C to 1 Ru (×2); O to 1 Ru"}}, "at_the_top": {"bonds_to_the_slab_Å": {"C1–Ru(s)": [2.01, 2.04, 2.07], "C2–Ru(s)": [2.18], "C4–Ru(s)": [2.08, 2.28, 2.51], "C5–Ru(s)": [2.21], "C7–Ru(s)": [2.21, 2.25], "O8–Ru(s)": [2.15], "C9–Ru(s)": [2.04], "C11–Ru(s)": [1.99, 1.99, 2.19]}, "own_bonds_Å": {"C1–C2": 1.45, "C2–C4": 1.45, "C4–C5": 1.46, "C5–C7": 1.46, "C7–O8": 1.29, "C9–C11": 1.36}, "bader_charge_e": -1.8, "bader_charges_e": {"C1": -0.5, "C2": -0.08, "C4": -0.22, "C5": -0.1, "C7": 0.53, "O8": -1.04, "C9": -0.22, "C11": -0.41}, "work_function_eV": {"clean": 5.3, "with_it": 4.78}, "d_band_centre_of_the_bonded_atoms_when_clean_eV": -1.46, "largest_move_of_a_slab_atom_Å": 0.16, "wavenumbers_cm-1": "341i 171 218 280 295 318 347 382 425 454 463 474 482 497 498 533 552 641 654 796 823 889 1007 1056 1098 1121 1238 1270 1318 1337 3004 3014 3128", "structure_Å": "C1 0.00 0.00 1.28; C2 -0.25 1.18 2.09; H3 0.44 1.47 2.89; C4 -1.33 2.06 1.69; C5 -1.44 3.43 2.15; H6 -0.72 3.83 2.88; C7 -2.50 4.35 1.75; O8 -2.56 5.59 2.12; C9 -4.27 3.26 2.02; H10 -4.64 3.59 2.99; C11 -4.03 2.10 1.35; Ru(s) -1.35 -0.86 0.07; Ru(s) 0.12 1.60 -0.02; Ru(s) 1.48 -0.80 0.12; Ru(s) -2.58 1.47 0.14; Ru(s) -1.20 3.91 0.01; Ru(s) -3.98 3.92 0.12; Ru(s) -2.63 6.26 0.07; Ru(s) -5.41 1.47 0.06"}}, "run_times": ["a search for a fragment's poses with the learned potential PET-MAD (75 atoms): 285 s on 16 vCPUs (AMD EPYC).", "a search for a step's saddles with the learned potential PET-MAD (75 atoms): 441 s on 16 vCPUs (AMD EPYC).", "rev-vdW-DF2 search for a saddle and its ends in our DFT code, with the learned potential PET-MAD choosing the steps (75 atoms): 210 s on 16 vCPUs (AMD EPYC).", "rev-vdW-DF2 relaxation of a slab in our DFT code (64 atoms): 29 s on 16 vCPUs (AMD EPYC).", "rev-vdW-DF2 single point on a slab in our DFT code, with a search for lower electronic states, 3 runs (64 to 75 atoms): 16 to 310 s each on 16 vCPUs (AMD EPYC).", "r²SCAN+rVV10 single point on a slab in our DFT code, with a search for lower electronic states, 2 runs (64 to 75 atoms): 128 to 130 s each on 16 vCPUs (AMD EPYC).", "optB88-vdW single point on a slab in our DFT code, with a search for lower electronic states, 2 runs (64 to 75 atoms): 32 to 46 s each on 16 vCPUs (AMD EPYC).", "RPBE single point on a slab in our DFT code, with a search for lower electronic states, 2 runs (64 to 75 atoms): 24 to 34 s each on 16 vCPUs (AMD EPYC).", "searches for saddles and their ends with a learned potential, and not DFT (75 atoms): 12 s on one shared H100.", "rev-vdW-DF2 force constants of an adsorbate by finite differences in our DFT code, 2 runs (75 atoms): 337 to 419 s each on 16 vCPUs (AMD EPYC)."]}